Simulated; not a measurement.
{"material": "P6₃/mmc Nb₂AlC(0001) on Pnma Ni₃B(010)", "family": "joints between two conductors", "design": {"substrate": "Ni3B", "film": "Nb2AlC", "fit": 1}, "method": "One abrupt interface between two stoichiometric slabs in vacuum, at 0 K, with the film strained to the substrate. Indices are on the axes of each space group's standard setting. Each crystal was relaxed beforehand in r²SCAN+rVV10 in VASP. The learned potential PET-MAD ranked its faces and endings, and with D3 chose the arrangement, and but for magnetic metals and some other magnets set the film's thinning and inner displacements and each slab's far face, which DFT holds as they are. r²SCAN+rVV10 in our DFT code (PAW, 480 eV, dipole correction) relaxed up to 6 Å on each side of the interface, and the same atoms of each slab alone, for up to three pairs of endings. The values are those of the pair with the highest work of separation less the cost of its two cuts, which is the potential's less what the bare slabs gain in DFT.", "check_against_measurements": {"summary": "The works were compared with published values for 30 pairs. The 6 pairs of solid elements, whose values rest on estimated surface energies, were 0.27 J/m² off (root mean square), but the 24 of a metal on a carbide, nitride or boride, mostly measured as liquid drops and then raised by 28% (the median by which the solid metals' calculated surface energies exceed their liquids' measured surface tensions), were 1.3 J/m² too high on average, and their differences hardly beat predicting none (1.15 against 1.26 J/m²). The work functions of 41 faces, nearly all of elements, were 0.31 eV off, and 0.11 eV too low on average. Works between other compounds, and the distance, are unchecked. About a fifth of the library was added after this comparison: most of its magnets, ordered alloys and semimetals, every crystal of over 24 atoms, and those with Pr, Nd or a noble gas.", "properties": {"work of separation": {"bar": "missed, with an error in a change of 1.18 J/m², against a bar of 0.45 and 1.44 for predicting no change", "least_change_taken_as_resolved": "1.45 J/m²"}, "contact potential": {"bar": "missed, with an error in a change of 0.41 eV, against a bar of 0.30 and 0.82 for predicting no change", "least_change_taken_as_resolved": "0.45 eV"}}}, "warnings": ["Nothing tests how far the two crystals would react in time, or whether this interface could be grown. Other faces, endings or oxygen contents can give very different values."], "substrate": {"formula": "Ni3B", "space_group": "Pnma", "lattice_lengths_A": [5.139, 6.54, 4.328], "face": "(010)", "cells_in_the_ending": 1, "outer_planes_before_relaxing": "Ni₂, Ni₂ at 0.8 Å, Ni₂B₂ at 2.0 Å", "on_the_relaxed_bare_face": "each element's outermost atom lies at a depth of 0.0 Å for Ni and 1.8 Å for B", "bare_work_function_eV": 4.91}, "film": {"formula": "Nb2AlC", "space_group": "P6_3/mmc", "lattice_lengths_A": [3.097, 3.097, 13.922], "face": "(0001)", "cells_in_the_ending": 1, "outer_planes_before_relaxing": "Nb, C at 1.3 Å, Nb at 2.5 Å", "on_the_relaxed_bare_face": "each element's outermost atom lies at a depth of 0.0 Å for Nb, 1.2 Å for C and 4.7 Å for Al", "note": "The lattice lengths are the unstrained crystal's, and the bare levels the strained film's.", "bare_work_function_eV": 4.81}, "fit": "8 cells of Nb₂AlC(0001) on 3 of Ni₃B(010), with [1-100] along [100], in 66.7 Å² and 160 atoms; the film is strained by +4.8% and −4.2% in the plane and −0.1% along its normal", "values": {"work_of_separation_J_per_m2": 5.69, "shortest_distance_across_A": 2.4, "contact_potential_eV": -0.1}, "standard_errors": {}, "definitions": {"work_of_separation_J_per_m2": "The energy to part the interface into two relaxed slabs, with the film still strained.", "shortest_distance_across_A": "The shortest distance between an atom of the substrate and one of the film.", "contact_potential_eV": "The film's work function less the substrate's, on the bare faces that join."}, "search": ["the learned potential PET-MAD, with D3's dispersion, relaxed 96 placings of 6 pairs of endings, and has a work of separation of 5.96 J/m² for this one", "Ni₃B ends, before relaxing and in one cell of its face, in Ni₂, Ni₂ at 0.8 Å, Ni₂B₂ at 2.0 Å", "Nb₂AlC ends, before relaxing and in one cell of its face, in Nb, C at 1.3 Å, Nb at 2.5 Å"], "other_endings": ["in the same DFT with Ni₃B ending in Ni₂B₂, Ni₂ at 1.2 Å, Ni₂ at 2.0 Å, which ranks 0.31 J/m² behind: contact potential −0.33 eV and work of separation 5.37 J/m², with a bare work function of 5.14 eV for Ni₃B and Nb–B nearest across (its joined cell's furthest atom, of Ni, moved 0.47 Å)", "in the same DFT with Ni₃B ending in Ni₂, Ni₂B₂ at 1.2 Å, Ni₂ at 2.5 Å, which ranks 0.58 J/m² behind: contact potential +0.44 eV and work of separation 4.93 J/m², with a bare work function of 4.37 eV for Ni₃B and Nb–Ni nearest across (its joined cell's furthest atom, of Ni, moved 0.43 Å)"], "bonding": "shortest distance across 2.40 Å (Nb–Ni, the film's atom first); contacts within 1.17 times their covalent radii and 0.7 Å of both atoms' shortest: Nb–Ni 39.0 per nm² at 2.40–3.11 Å", "structure": {"cell_A": [[0.0, 5.139, 0.0], [-12.983, 0.0, 0.0], [0.0, 0.0, 38.4]], "symbols": "Ni Ni B B Ni Ni Ni Ni Ni Ni B B Ni Ni Ni Ni Ni Ni B B Ni Ni Ni Ni Ni Ni B B Ni Ni Ni Ni Ni Ni B B Ni Ni Ni Ni Ni Ni B B Ni Ni Ni Ni Ni Ni B B Ni Ni Ni Ni Ni Ni B B Ni Ni Ni Ni Ni Ni B B Ni Ni Ni Ni Ni Ni B B Ni Ni Ni Ni Ni Ni B B Ni Ni Ni Ni Ni Ni B B Ni Ni Ni Ni Al Nb C Nb Al Nb C Nb Al Nb C Nb Al Nb C Nb Al Nb C Nb Al Nb C Nb Al Nb C Nb Al Nb C Nb Al Nb C Nb Al Nb C Nb Al Nb C Nb Al Nb C Nb Al Nb C Nb Al Nb C Nb Al Nb C Nb Al Nb C Nb", "substrate_atoms": 96, "positions_from_the_learned_potential_A": [[-4.89, 4.98, 6.6], [-5.93, 2.41, 6.6], [-8.49, 3.19, 6.75], [-6.66, 0.62, 6.75], [-8.01, 1.61, 7.7], [-7.14, 4.18, 7.7], [-4.99, 3.49, 8.63], [-5.84, 0.92, 8.63], [-8.08, 0.15, 9.82], [-7.07, 2.72, 9.82], [-4.58, 1.96, 9.85], [-6.24, 4.53, 9.85], [-5.82, 0.93, 11.06], [-5.0, 3.5, 11.06], [-7.16, 4.21, 11.87], [-7.99, 1.64, 11.87], [-4.89, 5.0, 13.1], [-5.93, 2.43, 13.1], [-8.39, 3.17, 13.1], [-6.76, 0.6, 13.1], [-7.99, 1.63, 14.32], [-7.16, 4.2, 14.32], [-4.98, 3.52, 15.12], [-5.82, 0.91, 15.16], [-8.12, 0.09, 16.31], [-7.02, 2.66, 16.32], [-4.61, 1.98, 16.36], [-6.26, 4.54, 16.36], [-5.68, 0.85, 17.74], [-5.06, 3.5, 17.58], [-7.25, 4.11, 18.28], [-7.9, 1.53, 18.29], [-0.56, 4.98, 6.6], [-1.61, 2.41, 6.6], [-4.16, 3.19, 6.75], [-2.33, 0.62, 6.75], [-3.69, 1.61, 7.7], [-2.81, 4.18, 7.7], [-0.66, 3.49, 8.63], [-1.51, 0.92, 8.63], [-3.76, 0.15, 9.82], [-2.74, 2.72, 9.82], [-0.26, 1.96, 9.85], [-1.91, 4.53, 9.85], [-1.49, 0.93, 11.06], [-0.67, 3.5, 11.06], [-2.83, 4.21, 11.87], [-3.66, 1.64, 11.87], [-0.56, 5.0, 13.1], [-1.6, 2.43, 13.1], [-4.06, 3.17, 13.1], [-2.43, 0.6, 13.1], [-3.67, 1.64, 14.31], [-2.82, 4.22, 14.31], [-0.66, 3.51, 15.16], [-1.51, 0.94, 15.16], [-3.73, 0.18, 16.32], [-2.7, 2.74, 16.28], [-0.31, 1.99, 16.42], [-1.85, 4.56, 16.42], [-1.42, 0.9, 17.74], [-0.74, 3.47, 17.74], [-2.95, 4.19, 18.28], [-3.54, 1.79, 18.26], [-9.22, 4.98, 6.6], [-10.26, 2.41, 6.6], [-12.82, 3.19, 6.75], [-10.99, 0.62, 6.75], [-12.34, 1.61, 7.7], [-11.47, 4.18, 7.7], [-9.31, 3.49, 8.63], [-10.17, 0.92, 8.63], [-12.41, 0.15, 9.82], [-11.39, 2.72, 9.82], [-8.91, 1.96, 9.85], [-10.57, 4.53, 9.85], [-10.15, 0.93, 11.06], [-9.32, 3.5, 11.06], [-11.49, 4.21, 11.87], [-12.31, 1.64, 11.87], [-9.22, 5.0, 13.1], [-10.25, 2.43, 13.1], [-12.72, 3.17, 13.1], [-11.09, 0.6, 13.1], [-12.33, 1.65, 14.31], [-11.48, 4.21, 14.31], [-9.33, 3.48, 15.15], [-10.16, 0.95, 15.12], [-12.44, 0.17, 16.28], [-11.42, 2.74, 16.32], [-8.89, 1.97, 16.36], [-10.54, 4.55, 16.35], [-10.08, 0.92, 17.57], [-9.46, 3.42, 17.73], [-11.61, 4.35, 18.26], [-12.19, 1.61, 18.28], [-10.02, 3.7, 31.8], [-11.65, 2.88, 29.59], [-10.02, 2.05, 28.35], [-10.02, 3.78, 27.1], [-11.65, 2.95, 24.87], [-10.03, 3.79, 22.64], [-10.01, 2.02, 21.4], [-11.62, 2.88, 20.22], [-0.28, 3.7, 31.8], [-1.91, 2.88, 29.59], [-0.29, 2.05, 28.35], [-0.29, 3.78, 27.1], [-1.91, 2.95, 24.87], [-0.3, 3.76, 22.63], [-0.29, 2.01, 21.38], [-1.9, 2.83, 20.12], [-11.64, 1.13, 31.8], [-0.29, 0.31, 29.59], [-11.65, 4.62, 28.35], [-11.65, 1.21, 27.1], [-0.29, 0.38, 24.87], [-11.64, 1.2, 22.64], [-11.64, 4.62, 21.41], [-0.29, 0.26, 20.12], [-3.53, 3.7, 31.8], [-5.16, 2.88, 29.59], [-3.53, 2.05, 28.35], [-3.53, 3.78, 27.1], [-5.16, 2.95, 24.87], [-3.53, 3.77, 22.63], [-3.53, 2.05, 21.41], [-5.18, 2.86, 20.07], [-1.9, 1.13, 31.8], [-3.53, 0.31, 29.59], [-1.91, 4.62, 28.35], [-1.91, 1.21, 27.1], [-3.53, 0.38, 24.87], [-1.9, 1.19, 22.63], [-1.91, 4.58, 21.38], [-3.56, 0.31, 20.21], [-6.77, 3.7, 31.8], [-8.4, 2.88, 29.59], [-6.78, 2.05, 28.35], [-6.78, 3.78, 27.1], [-8.4, 2.95, 24.87], [-6.76, 3.78, 22.66], [-6.78, 2.07, 21.43], [-8.41, 2.91, 20.23], [-5.15, 1.13, 31.8], [-6.78, 0.31, 29.59], [-5.16, 4.62, 28.35], [-5.16, 1.21, 27.1], [-6.78, 0.38, 24.87], [-5.15, 1.22, 22.64], [-5.16, 4.58, 21.4], [-6.76, 0.34, 20.23], [-8.4, 1.13, 31.8], [-10.03, 0.31, 29.59], [-8.4, 4.62, 28.35], [-8.4, 1.21, 27.1], [-10.02, 0.38, 24.87], [-8.42, 1.22, 22.66], [-8.4, 4.64, 21.43], [-10.0, 0.29, 20.07]], "relaxed_positions_A": [[-4.89, 4.98, 6.6], [-5.93, 2.41, 6.6], [-8.49, 3.19, 6.75], [-6.66, 0.62, 6.75], [-8.01, 1.61, 7.7], [-7.14, 4.18, 7.7], [-4.99, 3.49, 8.63], [-5.84, 0.92, 8.63], [-8.08, 0.15, 9.82], [-7.07, 2.72, 9.82], [-4.58, 1.96, 9.85], [-6.24, 4.53, 9.85], [-5.82, 0.93, 11.06], [-5.0, 3.5, 11.06], [-7.16, 4.21, 11.87], [-7.99, 1.64, 11.87], [-4.89, 5.0, 13.1], [-5.93, 2.43, 13.1], [-8.39, 3.17, 13.1], [-6.76, 0.6, 13.1], [-7.98, 1.64, 14.33], [-7.16, 4.21, 14.33], [-4.99, 3.51, 15.14], [-5.81, 0.91, 15.17], [-8.14, 0.08, 16.33], [-7.01, 2.65, 16.33], [-4.61, 1.98, 16.37], [-6.25, 4.55, 16.38], [-5.69, 0.86, 17.76], [-5.06, 3.5, 17.61], [-7.25, 4.1, 18.28], [-7.9, 1.53, 18.28], [-0.56, 4.98, 6.6], [-1.61, 2.41, 6.6], [-4.16, 3.19, 6.75], [-2.33, 0.62, 6.75], [-3.69, 1.61, 7.7], [-2.81, 4.18, 7.7], [-0.66, 3.49, 8.63], [-1.51, 0.92, 8.63], [-3.76, 0.15, 9.82], [-2.74, 2.72, 9.82], [-0.26, 1.96, 9.85], [-1.91, 4.53, 9.85], [-1.49, 0.93, 11.06], [-0.67, 3.5, 11.06], [-2.83, 4.21, 11.87], [-3.66, 1.64, 11.87], [-0.56, 5.0, 13.1], [-1.6, 2.43, 13.1], [-4.06, 3.17, 13.1], [-2.43, 0.6, 13.1], [-3.67, 1.64, 14.32], [-2.82, 4.21, 14.32], [-0.66, 3.49, 15.17], [-1.5, 0.92, 15.17], [-3.73, 0.17, 16.32], [-2.7, 2.72, 16.28], [-0.32, 1.98, 16.44], [-1.85, 4.55, 16.44], [-1.43, 0.88, 17.77], [-0.74, 3.45, 17.78], [-2.95, 4.17, 18.27], [-3.55, 1.77, 18.27], [-9.22, 4.98, 6.6], [-10.26, 2.41, 6.6], [-12.82, 3.19, 6.75], [-10.99, 0.62, 6.75], [-12.34, 1.61, 7.7], [-11.47, 4.18, 7.7], [-9.31, 3.49, 8.63], [-10.17, 0.92, 8.63], [-12.41, 0.15, 9.82], [-11.39, 2.72, 9.82], [-8.91, 1.96, 9.85], [-10.57, 4.53, 9.85], [-10.15, 0.93, 11.06], [-9.32, 3.5, 11.06], [-11.49, 4.21, 11.87], [-12.31, 1.64, 11.87], [-9.22, 5.0, 13.1], [-10.25, 2.43, 13.1], [-12.72, 3.17, 13.1], [-11.09, 0.6, 13.1], [-12.33, 1.64, 14.32], [-11.48, 4.21, 14.32], [-9.33, 3.48, 15.16], [-10.16, 0.94, 15.13], [-12.45, 0.15, 16.28], [-11.41, 2.73, 16.32], [-8.9, 1.98, 16.38], [-10.54, 4.55, 16.37], [-10.09, 0.93, 17.6], [-9.46, 3.43, 17.75], [-11.6, 4.34, 18.27], [-12.2, 1.6, 18.27], [-10.02, 3.73, 31.85], [-11.65, 2.91, 29.64], [-10.02, 2.08, 28.4], [-10.02, 3.81, 27.15], [-11.65, 2.98, 24.92], [-10.02, 3.78, 22.69], [-10.02, 2.01, 21.42], [-11.62, 2.86, 20.23], [-0.28, 3.73, 31.85], [-1.91, 2.91, 29.64], [-0.29, 2.08, 28.4], [-0.28, 3.81, 27.15], [-1.91, 2.98, 24.92], [-0.29, 3.75, 22.68], [-0.28, 2.0, 21.41], [-1.91, 2.82, 20.16], [-11.64, 1.16, 31.85], [-0.29, 0.34, 29.64], [-11.65, 4.65, 28.4], [-11.64, 1.24, 27.15], [-0.29, 0.41, 24.92], [-11.64, 1.19, 22.67], [-11.64, 4.61, 21.44], [-0.29, 0.25, 20.16], [-3.52, 3.73, 31.85], [-5.15, 2.91, 29.64], [-3.53, 2.08, 28.4], [-3.53, 3.81, 27.15], [-5.15, 2.98, 24.92], [-3.53, 3.76, 22.67], [-3.53, 2.03, 21.44], [-5.17, 2.83, 20.09], [-1.9, 1.16, 31.85], [-3.53, 0.34, 29.64], [-1.91, 4.65, 28.4], [-1.91, 1.24, 27.15], [-3.53, 0.41, 24.92], [-1.9, 1.18, 22.68], [-1.91, 4.57, 21.41], [-3.56, 0.29, 20.23], [-6.77, 3.73, 31.85], [-8.4, 2.91, 29.64], [-6.78, 2.08, 28.4], [-6.78, 3.81, 27.15], [-8.4, 2.98, 24.92], [-6.76, 3.78, 22.69], [-6.78, 2.05, 21.46], [-8.4, 2.88, 20.25], [-5.15, 1.16, 31.85], [-6.78, 0.34, 29.64], [-5.15, 4.65, 28.4], [-5.15, 1.24, 27.15], [-6.78, 0.41, 24.92], [-5.15, 1.21, 22.69], [-5.16, 4.58, 21.42], [-6.77, 0.31, 20.25], [-8.39, 1.16, 31.85], [-10.02, 0.34, 29.64], [-8.4, 4.65, 28.4], [-8.4, 1.24, 27.15], [-10.02, 0.41, 24.92], [-8.41, 1.21, 22.69], [-8.4, 4.62, 21.46], [-10.01, 0.26, 20.1]], "largest_force_eV_per_A": 0.012}, "run_times": ["structure search with the learned potential PET-MAD and D3 (160 atoms): 595 s on 16 vCPUs (AMD EPYC).", "r²SCAN+rVV10 relaxation of a slab in our DFT code, 7 runs (64 to 160 atoms): 87 to 1,507 s each on 16 vCPUs (Intel Xeon).", "r²SCAN+rVV10 single point of a slab in our DFT code, 7 runs (64 to 160 atoms): 72 to 1,208 s each on 16 vCPUs (Intel Xeon)."]}